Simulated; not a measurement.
{"formula": "Sr2Ti4O9F2", "space_group": "C2/m", "property": "electronic permittivity and Born charges", "method": {"name": "HSE06 perturbation theory, with the ions held, on the structure from r²SCAN", "program": "dft", "known_error": "In our tests of HSE06 on 19 crystals without moments, the electronic permittivity was typically 2% from the measured one, and at worst 35% too low."}, "notes": ["The indices and the reflectance, at normal incidence, hold well below the gap and above the vibrations, and the polarisability is by Clausius and Mossotti's relation. A single permittivity is a mean over directions, and the single index and the reflectance follow from the mean electronic permittivity. The principal indices are listed lowest first, and the birefringence is their spread.", "Tensors have x along a and y in the plane of a and b, and a Born tensor is that of the atom at its site's listed position, with a row for each direction of the field. An element's sites are numbered in the structure's order.", "The structure's stability wasn't tested in HSE06.", "The remaining notes are on the crystal's structure and ground state.", "In a wide-gap oxide of Ti, V, Nb, Ta, Mo or W, the gap in r²SCAN is typically 0 to 15% below the measured edge of absorption, by our tests."], "values": {"electronic_permittivity": 4.2, "refractive_index": 2.05, "principal_refractive_indices": [1.998, 2.073, 2.079], "birefringence": 0.08, "reflectance_below_the_gap": 0.119, "electronic_polarisability_Å3_per_formula_unit": 25.8, "electronic_permittivity_tensor": [[4.3, 0, 0.08], [0, 4.3, 0], [0.08, 0, 4.01]], "born_charges_e": [{"site": "Sr", "mean": 2.65, "tensor": [[2.51, 0, -0.03], [0, 2.66, 0], [-0.14, 0, 2.78]]}, {"site": "Ti1", "mean": 5.62, "tensor": [[6.52, 0, 0.03], [0, 6.18, 0], [-0.04, 0, 4.16]]}, {"site": "Ti2", "mean": 5.37, "tensor": [[4.96, 0, 0.28], [0, 5.35, 0], [0.48, 0, 5.8]]}, {"site": "O1", "mean": -2.89, "tensor": [[-1.66, 0, -1.04], [0, -1.31, 0], [-1.88, 0, -5.69]]}, {"site": "O2", "mean": -2.47, "tensor": [[-3.92, 0, 0.04], [0, -1.45, 0], [0.18, 0, -2.05]]}, {"site": "O3", "mean": -2.57, "tensor": [[-3.84, 0, 1.71], [0, -1.32, 0], [1.85, 0, -2.55]]}, {"site": "O4", "mean": -2.79, "tensor": [[-1.9, 0, -0.94], [0, -4.46, 0], [-0.75, 0, -2.02]]}, {"site": "O5", "mean": -2.92, "tensor": [[-1.92, 0, -0.77], [0, -5.07, 0], [-0.73, 0, -1.79]]}, {"site": "F", "mean": -1.44, "tensor": [[-1.58, 0, 0.21], [0, -1.24, 0], [0.09, 0, -1.49]]}]}, "structure": {"cell": {"a": 14.772, "b": 3.815, "c": 10.285, "beta": 133.86}, "sites": [["Sr", "4i", 0.4175, 0, 0.1476], ["Ti", "4i", 0.1168, 0, 0.544], ["Ti", "4i", 0.1624, 0, 0.2296], ["O", "2a", 0, 0, 0], ["O", "4i", 0.0639, 0, 0.6643], ["O", "4i", 0.1117, 0, 0.3421], ["O", "4i", 0.3042, 0, 0.7608], ["O", "4i", 0.3529, 0, 0.4364], ["F", "4i", 0.2084, 0, 0.0576]], "relaxed_in": "r²SCAN", "starting_structure": "a guess, made by putting other elements into another crystal's structure, and relaxing or resizing it with learned potentials"}, "ground_state": {"method": "r²SCAN", "program": "dft", "energy_above_hull_meV_per_atom": 2, "magnetic_order": "none"}, "run_times": {"this_property": ["HSE06 single point (17 atoms, 12 k-points): 10 s on 16 vCPUs (AMD EPYC).", "HSE06 DFPT permittivity and Born charges with their ground state (17 atoms, 12 k-points, further k-points of its own for the field's response): 70 s on 16 vCPUs (AMD EPYC).", "Together these used 21 vCPU-minutes."]}}